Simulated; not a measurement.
{"formula": "Pd3SbAs", "space_group": "C2/m", "property": "plasma frequency and Fermi velocity", "method": {"name": "r²SCAN", "program": "The DFT code and BoltzTraP2 26.3.1", "known_error": "In our tests on 28 metals, its plasma frequencies missed the measured ones by 13% in the median and were mostly too high, most of all in the magnets Fe and FeSn, at 1.7 and 2.6 times the measured."}, "notes": ["BoltzTraP2 interpolated the bands from 1822 irreducible k-points. The sums over the Fermi surface are at 300 K, without spin–orbit coupling. The plasma frequency is Drude's, unscreened. All electrons are taken to have one mean free path λ, which isn't calculated. Correlations that make electrons heavier are left out."], "caution": "The crystal's structure or ground state is in some doubt; see the notes after the results.", "values": {"plasma_frequency_eV": 3.69, "rms_fermi_velocity_1e5_m_per_s": 5.4, "resistivity_times_mean_free_path_1e-16_ohm_m2": 21.1, "lowest_plasma_frequency_eV": 3.07, "highest_plasma_frequency_eV": 4.13, "resistivity_times_mean_free_path_along_best_axis_1e-16_ohm_m2": 17.3, "resistivity_times_mean_free_path_along_worst_axis_1e-16_ohm_m2": 29.5}, "structure": {"cell": {"a": 12.6, "b": 4.729, "c": 7.306, "beta": 123.86}, "sites": [["Pd", "4i", 0.1241, 0, 0.0289], ["Pd", "4i", 0.2162, 0, 0.7535], ["Pd", "4i", 0.3377, 0, 0.5162], ["Sb", "4i", 0.387, 0, 0.1943], ["As", "4i", 0.0954, 0, 0.3338]], "relaxed_in": "r²SCAN", "starting_structure": "a calculated one from the Alexandria database"}, "ground_state": {"method": "r²SCAN", "program": "dft", "energy_above_hull_meV_per_atom": 62, "magnetic_order": "none"}, "notes_on_the_results": {"notes": ["The plasma frequency is 4.13 eV along b, 3.79 at 18° from the normal to the ab plane and 3.07 at 18° from a, with a root mean square of 3.69. On their own k-mesh, these sums have 0.32 states per eV and atom at the Fermi level.", "The resistivity times λ is 17.3 × 10⁻¹⁶ Ω m² along b, 19.9 at 22° from the normal to the ab plane and 29.5 at 2° from [10−1], with a harmonic mean of 21.1.", "The remaining notes are on the crystal's structure and ground state.", "The crystal's relaxation began in space group P-1 with 10 atoms in the primitive cell, and ended within 0.03 Å of the higher symmetry of space group C2/m.", "Started from a learned potential's guess instead, DFT relaxes the crystal into another form, with space group P-1 and 17.92 Å³ per atom, which is 17 meV per atom lower, and which the energy above the hull doesn't count."]}, "run_times": {"this_property": ["r²SCAN single point with band energies, 6 runs (10 atoms, 294 k-points): from 17 s (bands at 632 k-points) to 44 s (bands at 246 k-points) on 16 vCPUs, summing to 2.8 min.", "BoltzTraP2, band interpolation and Boltzmann transport, 3 runs (10 atoms, 6 bands): from 4 s (246 irreducible k-points) to 14 s (1,822 irreducible k-points) on 4 vCPUs (Intel Xeon), summing to 23 s.", "Together these used 46 vCPU-minutes."]}}